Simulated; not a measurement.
{"formula": "InAl3P4", "space_group": "P-43m", "property": "a dopant's or impurity's charge states, levels and formation energy", "of": {"defect": "Rh on In's site"}, "series": ["Guests on In's site in InAl3P4 (P-43m)", "Rh on In's site in different crystals"], "results": {"r²SCAN": {"method": {"name": "r²SCAN supercell at one k-point, searched from several starting structures in PBEsol, corrected for its size, and set against HSE06's band edges, with the energies of the states that are stable or nearly so from a larger supercell of 96 atoms", "program": "VASP 6.6.1 for the supercells and the alignment of the band edges, and our DFT code for the host's permittivities, gap in HSE06 and competing phases, with our own scripts for the search, the relaxations and the size correction", "known_error": "As it's run here, against 33 measured levels of 4d and 5d metals on a site (21 in Si or Ge), this method was 0.18 eV off on average, or 14% of the gap (35% at worst), and mostly too high, where guessing mid-gap is 26% off. Any that it didn't find in the gap (5) count as at its edge. That passed our mark. The tests of the method as it's run here weren't blind: the calculation, and our rules for which values count, were refined after results on those cases had been seen, though nothing was fitted to them. Formation energies were checked only for 8 interstitial 3d metals in Si, and were 0.43 eV (16%) from measured ones on average, and mostly too low.", "formation_energies": "They are VASP's, all lowered by 0.02 eV, which is our DFT code's difference from it on single points at a charge of 0, each with its own elements. That is because VASP's PAW files here are lighter."}, "values": {"host_band_gap_in_HSE06_eV": 2.4, "stable_charges": [2, 1, 0, -1, -2], "transition_levels": [{"charges": "+2/+1", "above_valence_band_eV": 0.31, "below_conduction_band_eV": 2.09}, {"charges": "+1/0", "above_valence_band_eV": 0.91, "below_conduction_band_eV": 1.49}, {"charges": "0/-1", "above_valence_band_eV": 1.32, "below_conduction_band_eV": 1.08}, {"charges": "-1/-2", "above_valence_band_eV": 2.38, "below_conduction_band_eV": 0.03}], "formation_energy_with_fermi_level_at_valence_band_top_eV": {"+2": 1.55, "+1": 1.86, "0": 2.77, "-1": 4.1, "-2": 6.47, "-3": 9.48}, "formation_energy_with_fermi_level_in_mid_gap_eV": 2.77, "growth_for_these_energies": {"favours_the_defect": "most", "chemical_potentials_from_elements_at_0_K_eV": {"Rh": -1.3, "In": -0.3}, "in_equilibrium_with": ["the phases into which the crystal would decompose, in its place", "solid InP from the Materials Project", "solid AlP from the Materials Project", "solid RhP₂ from the Materials Project", "solid RhAl from the Materials Project"]}, "unpaired_electrons": {"+2": 0, "+1": 1, "0": null, "-1": 3, "-2": 2}}, "bader_charges": {"method": "Bader's partition of r²SCAN's density in our DFT code, on VASP's structures and spins, in units of e. They are usually much smaller than formal charges.", "by_the_cell's_charge": {"+2": {"guest": 0.03, "atom_that_it_replaces": 0.95, "nearest_neighbours": [{"element": "P", "count": 4, "mean_charge": -1.35, "in_the_perfect_crystal": -1.89}]}, "+1": {"guest": 0.05, "atom_that_it_replaces": 0.95, "nearest_neighbours": [{"element": "P", "count": 4, "mean_charge": -1.5, "in_the_perfect_crystal": -1.89}]}, "0": {"guest": 0.07, "atom_that_it_replaces": 0.95, "nearest_neighbours": [{"element": "P", "count": 4, "mean_charge": -1.65, "in_the_perfect_crystal": -1.89}]}, "−1": {"guest": 0.07, "atom_that_it_replaces": 0.95, "nearest_neighbours": [{"element": "P", "count": 4, "mean_charge": -1.79, "in_the_perfect_crystal": -1.89}]}, "−2": {"guest": -0.07, "atom_that_it_replaces": 0.95, "nearest_neighbours": [{"element": "P", "count": 4, "mean_charge": -1.89, "in_the_perfect_crystal": -1.89}]}}}, "second_code": {"method": "Our DFT code repeated the stable states in r²SCAN as single points on VASP's structures and spins, with its own PAW files and its own energies of the elements. It then searched each for a lower electronic state, with the spin free and the atoms held. The structures, the band edges, any change in a larger supercell and any hydrogen-like estimate are taken from the first calculation, so those aren't checked.", "levels_above_valence_band": {"(+2/+1)": {"VASP_eV": 0.31, "dft_eV": 0.32, "difference_as_percent_of_the_gap": 0.2}, "(+1/0)": {"VASP_eV": 0.91, "dft_eV": 0.92, "difference_as_percent_of_the_gap": 0.0}, "(0/−1)": {"VASP_eV": 1.32, "dft_eV": 1.31, "difference_as_percent_of_the_gap": -0.4}, "(−1/−2)": {"VASP_eV": 2.38, "dft_eV": 2.36, "difference_as_percent_of_the_gap": -0.5}}, "formation_energy_from_the_elements_in_mid_gap": {"VASP_eV": 1.79, "dft_eV": 1.77, "difference_as_percent": -1.2}, "search_by_charge": {"+2": "It found no state more than 0.05 eV lower.", "+1": "It found no state more than 0.05 eV lower.", "0": "It found no state more than 0.05 eV lower.", "−1": "It found no state more than 0.05 eV lower.", "−2": "It found no state more than 0.05 eV lower."}}, "g0w0": {"method": "Our DFT code ran G₀W₀ from r²SCAN, without spin–orbit coupling, on the host's own cell, with a k-mesh of 3×3×3, and on the defect's closed shells, with the supercell's 48 sites and one k-point. A closed shell's quasiparticle gives the level with the atoms held, and our own code corrects that for the cell's size, taking its charge as a point. VASP's energy of the relaxation that follows is added where an electron leaves, and subtracted where one arrives. A level that takes several electrons at once is the mean of its steps. These levels weren't converged in the cell's size or checked against measurements, and a d or f level can depend strongly on the functional from which G₀W₀ starts.", "host's_gap_eV": 2.68, "levels": {"(+2/+1)": {"r²SCAN's_level_as_percent_of_HSE06's_gap": 13, "G₀W₀'s_level_above_its_valence_band_eV": 0.33, "as_percent_of_its_gap": 12, "steps": [{"from_charge": 2, "to_charge": 1, "G₀W₀'s_level_with_the_atoms_held_eV": 0.47, "r²SCAN's_relaxation_energy_eV": 0.22, "change_in_a_larger_supercell_eV": 0.08}]}}}}, "HSE06": {"method": {"name": "HSE06 supercell at one k-point, with the atoms relaxed from where r²SCAN left them after a search in PBEsol, and corrected for its size, with r²SCAN's changes of energy in a larger supercell of 96 atoms", "program": "Our DFT code, after the semilocal runs in VASP 6.6.1, with our own scripts for the search, the relaxations and the size correction", "known_error": "As it's run here, against 33 measured levels of 4d and 5d metals on a site (21 in Si or Ge), this method was 0.12 eV off on average, or 10% of the gap (32% at worst), and mostly too high, where guessing mid-gap is 26% off. Any that it didn't find in the gap (6) count as at its edge. That passed our mark. The tests of the method as it's run here weren't blind: the calculation, and our rules for which values count, were refined after results on those cases had been seen, though nothing was fitted to them."}, "values": {"host_band_gap_eV": 2.4, "stable_charges": [2, 1, 0, -1, -2], "transition_levels": [{"charges": "+2/+1", "above_valence_band_eV": 0.16, "below_conduction_band_eV": 2.24}, {"charges": "+1/0", "above_valence_band_eV": 0.78, "below_conduction_band_eV": 1.63}, {"charges": "0/-1", "above_valence_band_eV": 1.18, "below_conduction_band_eV": 1.22}, {"charges": "-1/-2", "above_valence_band_eV": 2.31, "below_conduction_band_eV": 0.09}], "capture_of_a_carrier": {"charge_before": 0, "captures": "electron", "zero_phonon_line_eV": 1.22, "relaxation_energy_eV": 0.26, "mean_phonon_energy_meV": 37, "huang_rhys_factor": 7.2, "classical_barrier_to_nonradiative_capture_eV": 0.87, "emission_peak_if_radiative_eV": 0.96, "emission_width_at_300_K_eV": 0.3}}}, "DD-RSH-CAM": {"method": {"name": "DD-RSH-CAM supercell at one k-point, with the atoms relaxed from where r²SCAN left them after a search in PBEsol, and corrected for its size, with r²SCAN's changes of energy in a larger supercell of 96 atoms", "program": "Our DFT code, after the semilocal runs in VASP 6.6.1, with our own scripts for the search, the relaxations and the size correction", "known_error": "As it's run here, against 31 measured levels of 4d and 5d metals on a site (21 in Si or Ge), this method was 0.17 eV off on average, or 13% of the gap (32% at worst), and mostly too high, where guessing mid-gap is 25% off. Any that it didn't find in the gap (6) count as at its edge. That passed our mark. It gave no value for 2 more. The tests of the method as it's run here weren't blind: the calculation, and our rules for which values count, were refined after results on those cases had been seen, though nothing was fitted to them."}, "values": {"host_band_gap_eV": 2.55, "stable_charges": [2, 1, 0, -1, -2], "transition_levels": [{"charges": "+2/+1", "above_valence_band_eV": 0.22, "below_conduction_band_eV": 2.33}, {"charges": "+1/0", "above_valence_band_eV": 0.8, "below_conduction_band_eV": 1.75}, {"charges": "0/-1", "above_valence_band_eV": 1.13, "below_conduction_band_eV": 1.42}, {"charges": "-1/-2", "above_valence_band_eV": 2.46, "below_conduction_band_eV": 0.09}], "capture_of_a_carrier": {"charge_before": 0, "captures": "electron", "zero_phonon_line_eV": 1.42, "relaxation_energy_eV": 0.3, "mean_phonon_energy_meV": 36, "huang_rhys_factor": 8.1, "classical_barrier_to_nonradiative_capture_eV": 1.06, "emission_peak_if_radiative_eV": 1.12, "emission_width_at_300_K_eV": 0.31}}}}, "formation_energy_from_the_elements_in_mid_gap": {"about": "The guest comes from its element at 0 K, and any atom that it replaces returns to its own, so no compound limits their chemical potentials. The Fermi level is in the middle of HSE06's gap, and each method has its own lowest charge there. The elements have r²SCAN's structures and magnetic orders in each method, but for weak moments and moves worth under 0.05 eV, and any change that r²SCAN found in a larger supercell is added in each. Unless it's noted otherwise, the r²SCAN and rev-vdW-DF2 values are VASP's, shifted by our DFT code's difference from it on single points in r²SCAN. The HSE06 value comes from the same code and supercells as its levels, with no dispersion forces. The rev-vdW-DF2 value comes from single points in VASP on r²SCAN's structures and spins, at each charge within 0.5 eV of the lowest in r²SCAN. HSE06's and rev-vdW-DF2's formation energies haven't been checked against measurements. The charge in mid-gap is 0 in r²SCAN, −1 in HSE06, 0 in rev-vdW-DF2. HSE06's value rests on elemental Rh, and a hybrid is poorly suited to a metal with partly filled d bands.", "r²SCAN": {"program": "VASP, shifted towards our DFT code", "charge": 0, "energy_eV": 1.77}, "HSE06": {"program": "our DFT code", "charge": -1, "energy_eV": 1.45, "by_charge_with_fermi_level_at_valence_band_top_eV": {"+2": 0.54, "+1": 0.69, "0": 1.47, "−1": 2.65, "−2": 4.96}}, "rev-vdW-DF2": {"program": "VASP, shifted towards our DFT code", "charge": 0, "energy_eV": 1.61}, "agreement": {"on_the_sign": "they agree", "spread_eV": 0.32, "spread_as_percent_of_the_mean_size": 20}}, "explaining_quantities": {"about": "These are for the first supercell, and the charges that came out stable, except those whose energy is only an estimate. Each functional relaxes from the last one's structure, and stops once it's predicted to gain under 8 meV more (16 in r²SCAN, after its first step), so distances may be a few hundredths of an Å off its own minimum, or still the last one's. One k-point can split bonds that should be equal, by as much as 6% for a soft centre in a narrow gap, and so a splitting of that size doesn't show a real distortion. A guest's move off its site may be false too. Orbitals are Kohn–Sham ones at the supercell's one k-point, which misses the band edges, and count from that functional's own valence-band top with no correction for the cell's charge, so they aren't transition levels. The nearest atoms needn't all be bonded.", "host_band_edges_on_r²SCAN's_structure_with_the_mean_potentials_aligned": {"r²SCAN": {"valence_band_top_eV": 0.0, "conduction_band_bottom_eV": 2.06}, "HSE06": {"valence_band_top_eV": -0.28, "conduction_band_bottom_eV": 2.12}}, "host_static_permittivity_in_r²SCAN_principal_values": [10.2, 10.2, 10.2], "r²SCAN": {"moments_and_shares": "within VASP's atomic spheres", "nearest_atoms_of_the_replaced_atom_Å": {"P": [2.52, 2.52, 2.52, 2.52]}, "by_charge": {"+2": {"nearest_atoms_Å": {"P": [2.29, 2.3, 2.3, 2.31]}, "guest_off_its_site_Å": 0.02, "largest_move_of_a_host_atom_Å": 0.24, "the_cell's_moment_μB": 0, "highest_filled_orbital": {"eV": -0.47, "percent_on_the_guest": 4}, "lowest_empty_orbital": {"eV": 0.48, "percent_on_the_guest": 50}}, "+1": {"nearest_atoms_Å": {"P": [2.31, 2.31, 2.33, 2.33]}, "guest_off_its_site_Å": 0.07, "largest_move_of_a_host_atom_Å": 0.25, "the_cell's_moment_μB": 1, "moment_on_the_guest_μB": 0.39, "highest_filled_orbital": {"eV": 0.3, "percent_on_the_guest": 48}, "lowest_empty_orbital": {"eV": 0.81, "percent_on_the_guest": 52}}, "0": {"is_settled": false, "nearest_atoms_Å": {"P": [2.34, 2.34, 2.34, 2.34]}, "guest_off_its_site_Å": 0.01, "largest_move_of_a_host_atom_Å": 0.22, "the_cell's_moment_μB": 2, "moment_on_the_guest_μB": 0.87, "highest_filled_orbital": {"eV": 0.61, "percent_on_the_guest": 51}, "lowest_empty_orbital": {"eV": 1.06, "percent_on_the_guest": 53}}, "-1": {"nearest_atoms_Å": {"P": [2.36, 2.36, 2.36, 2.36]}, "guest_off_its_site_Å": 0.0, "largest_move_of_a_host_atom_Å": 0.16, "the_cell's_moment_μB": 3, "moment_on_the_guest_μB": 1.37, "highest_filled_orbital": {"eV": 0.88, "percent_on_the_guest": 53}, "lowest_empty_orbital": {"eV": 1.68, "percent_on_the_guest": 66}}, "-2": {"nearest_atoms_Å": {"P": [2.34, 2.34, 2.36, 2.36]}, "guest_off_its_site_Å": 0.15, "largest_move_of_a_host_atom_Å": 0.25, "the_cell's_moment_μB": 2, "moment_on_the_guest_μB": 0.97, "highest_filled_orbital": {"eV": 1.53, "percent_on_the_guest": 67}, "lowest_empty_orbital": {"eV": 2.16, "percent_on_the_guest": 68}}}}, "HSE06": {"moments_and_shares": "Hirshfeld's and Voronoi's, in our DFT code", "nearest_atoms_of_the_replaced_atom_Å": {"P": [2.52, 2.52, 2.52, 2.52]}, "by_charge": {"+2": {"nearest_atoms_Å": {"P": [2.28, 2.28, 2.29, 2.29]}, "guest_off_its_site_Å": 0.02, "largest_move_of_a_host_atom_Å": 0.25, "the_cell's_moment_μB": 0, "highest_filled_orbital": {"eV": -0.51, "percent_on_the_guest": 1}, "lowest_empty_orbital": {"eV": 0.89, "percent_on_the_guest": 29}}, "+1": {"nearest_atoms_Å": {"P": [2.3, 2.3, 2.31, 2.31]}, "guest_off_its_site_Å": 0.08, "largest_move_of_a_host_atom_Å": 0.27, "the_cell's_moment_μB": 1, "moment_on_the_guest_μB": 0.41, "highest_filled_orbital": {"eV": 0.12, "percent_on_the_guest": 24}, "lowest_empty_orbital": {"eV": 1.25, "percent_on_the_guest": 34}}, "0": {"nearest_atoms_Å": {"P": [2.33, 2.33, 2.33, 2.33]}, "guest_off_its_site_Å": 0.01, "largest_move_of_a_host_atom_Å": 0.22, "the_cell's_moment_μB": 2, "moment_on_the_guest_μB": 0.95, "highest_filled_orbital": {"eV": 0.45, "percent_on_the_guest": 26}, "lowest_empty_orbital": {"eV": 1.5, "percent_on_the_guest": 32}}, "-1": {"nearest_atoms_Å": {"P": [2.36, 2.36, 2.36, 2.36]}, "guest_off_its_site_Å": 0.01, "largest_move_of_a_host_atom_Å": 0.16, "the_cell's_moment_μB": 3, "moment_on_the_guest_μB": 1.54, "highest_filled_orbital": {"eV": 0.69, "percent_on_the_guest": 28}, "lowest_empty_orbital": {"eV": 2.21, "percent_on_the_guest": 39}}, "-2": {"nearest_atoms_Å": {"P": [2.34, 2.34, 2.37, 2.37]}, "guest_off_its_site_Å": 0.16, "largest_move_of_a_host_atom_Å": 0.25, "the_cell's_moment_μB": 2, "moment_on_the_guest_μB": 1.11, "highest_filled_orbital": {"eV": 1.37, "percent_on_the_guest": 38}, "lowest_empty_orbital": {"eV": 2.75, "percent_on_the_guest": 33}}}}, "DD-RSH-CAM": {"moments_and_shares": "Hirshfeld's and Voronoi's, in our DFT code", "nearest_atoms_of_the_replaced_atom_Å": {"P": [2.52, 2.52, 2.52, 2.52]}, "by_charge": {"+2": {"nearest_atoms_Å": {"P": [2.27, 2.27, 2.28, 2.28]}, "guest_off_its_site_Å": 0.02, "largest_move_of_a_host_atom_Å": 0.26, "the_cell's_moment_μB": 0, "highest_filled_orbital": {"eV": -0.51, "percent_on_the_guest": 1}, "lowest_empty_orbital": {"eV": 1.12, "percent_on_the_guest": 28}}, "+1": {"nearest_atoms_Å": {"P": [2.29, 2.29, 2.31, 2.31]}, "guest_off_its_site_Å": 0.08, "largest_move_of_a_host_atom_Å": 0.28, "the_cell's_moment_μB": 1, "moment_on_the_guest_μB": 0.47, "highest_filled_orbital": {"eV": 0.05, "percent_on_the_guest": 20}, "lowest_empty_orbital": {"eV": 1.46, "percent_on_the_guest": 30}}, "0": {"nearest_atoms_Å": {"P": [2.33, 2.33, 2.34, 2.34]}, "guest_off_its_site_Å": 0.01, "largest_move_of_a_host_atom_Å": 0.22, "the_cell's_moment_μB": 2, "moment_on_the_guest_μB": 1.1, "highest_filled_orbital": {"eV": 0.33, "percent_on_the_guest": 21}, "lowest_empty_orbital": {"eV": 1.63, "percent_on_the_guest": 30}}, "-1": {"nearest_atoms_Å": {"P": [2.38, 2.38, 2.38, 2.38]}, "guest_off_its_site_Å": 0.0, "largest_move_of_a_host_atom_Å": 0.14, "the_cell's_moment_μB": 3, "moment_on_the_guest_μB": 1.74, "highest_filled_orbital": {"eV": 0.52, "percent_on_the_guest": 22}, "lowest_empty_orbital": {"eV": 2.56, "percent_on_the_guest": 38}}, "-2": {"nearest_atoms_Å": {"P": [2.35, 2.35, 2.38, 2.38]}, "guest_off_its_site_Å": 0.18, "largest_move_of_a_host_atom_Å": 0.25, "the_cell's_moment_μB": 2, "moment_on_the_guest_μB": 1.28, "highest_filled_orbital": {"eV": 1.29, "percent_on_the_guest": 37}, "lowest_empty_orbital": {"eV": 3.06, "percent_on_the_guest": 12}}}}}, "structure": {"host": {"relaxed_in": "r²SCAN", "relaxed_by": "our DFT code", "cell": {"a": 5.579}, "sites": [["In", "1a", 0, 0, 0], ["Al", "3c", 0, 0.5, 0.5], ["P", "4e", 0.261, 0.261, 0.261]], "starting_structure": "an ordered model of a disordered alloy, made by putting other elements into a structure from the Materials Project or the Crystallography Open Database and relaxing it with the learned potential PET-OMat"}, "defect_in_r²SCAN": {"supercell_vectors_Å": [[-5.579, -5.579, 5.579], [-5.579, 5.579, 5.579], [-5.579, 0.0, -11.159]], "the_16_nearest_atoms_from_the_guest_by_charge_Å": {"+2": [["P", 1.33, 1.32, 1.32], ["P", -1.32, 1.32, -1.33], ["P", 1.34, -1.32, -1.33], ["P", -1.34, -1.33, 1.33], ["Al", 0.08, -2.77, 2.76], ["Al", -0.07, -2.77, -2.78], ["Al", -2.77, -2.78, -0.08], ["Al", 2.78, -2.77, 0.07], ["Al", -0.05, 2.77, 2.78], ["Al", -2.78, 2.78, 0.06], ["Al", -2.77, 0.06, 2.79], ["Al", 2.8, -0.07, 2.77], ["Al", -2.78, -0.07, -2.79], ["Al", 0.06, 2.78, -2.8], ["Al", 2.8, 2.78, -0.07], ["Al", 2.79, 0.06, -2.8]], "+1": [["P", 1.33, 1.38, 1.29], ["P", -1.34, 1.38, -1.28], ["P", -1.43, -1.21, 1.38], ["P", 1.43, -1.22, -1.37], ["Al", -0.04, -2.65, -2.74], ["Al", 0.04, -2.65, 2.75], ["Al", -2.79, -2.67, -0.02], ["Al", 2.8, -2.67, 0.03], ["Al", -2.78, 0.03, -2.74], ["Al", 2.78, 0.03, 2.75], ["Al", 0.03, 2.82, -2.75], ["Al", -0.03, 2.82, 2.76], ["Al", 2.78, 2.84, -0.05], ["Al", -2.78, 2.84, 0.07], ["Al", 2.82, 0.12, -2.81], ["Al", -2.82, 0.12, 2.82]], "0, not settled": [["P", 1.38, 1.28, 1.38], ["P", -1.39, 1.28, -1.38], ["P", -1.39, -1.27, 1.38], ["P", 1.39, -1.28, -1.38], ["Al", 0.01, -2.72, 2.75], ["Al", -0.01, -2.71, -2.75], ["Al", 2.76, -2.71, 0.01], ["Al", -2.76, -2.71, -0.01], ["Al", 0.01, 2.72, -2.76], ["Al", 2.76, 2.72, -0.02], ["Al", -2.76, 2.72, 0.02], ["Al", -0.01, 2.72, 2.76], ["Al", 2.8, -0.02, 2.8], ["Al", -2.8, -0.02, -2.8], ["Al", 2.81, 0.02, -2.81], ["Al", -2.81, 0.02, 2.81]], "-1": [["P", 1.36, 1.37, 1.36], ["P", -1.36, 1.37, -1.36], ["P", 1.37, -1.36, -1.36], ["P", -1.37, -1.36, 1.37], ["Al", -2.75, 0.02, -2.75], ["Al", 2.75, 0.02, 2.75], ["Al", 0.01, 2.75, 2.75], ["Al", 0.02, -2.75, -2.75], ["Al", -0.02, -2.75, 2.75], ["Al", -2.75, 2.76, 0.0], ["Al", -2.75, -2.75, 0.02], ["Al", 0.0, 2.75, -2.75], ["Al", 2.75, -2.75, -0.01], ["Al", 2.75, 2.76, 0.0], ["Al", -2.75, -0.01, 2.76], ["Al", 2.76, -0.01, -2.76]], "-2": [["P", -1.43, -1.18, 1.42], ["P", 1.43, -1.19, -1.42], ["P", -1.33, 1.45, -1.3], ["P", 1.32, 1.45, 1.32], ["Al", 0.04, -2.58, -2.74], ["Al", -0.05, -2.57, 2.75], ["Al", 2.76, -2.58, -0.04], ["Al", -2.76, -2.58, 0.06], ["Al", -2.74, 0.18, -2.72], ["Al", 2.73, 0.18, 2.73], ["Al", -0.03, 2.86, -2.71], ["Al", 2.79, 0.12, -2.78], ["Al", 0.02, 2.86, 2.72], ["Al", 2.72, 2.86, 0.02], ["Al", -2.79, 0.12, 2.8], ["Al", -2.73, 2.87, -0.01]]}}}, "notes": {"on all the methods": ["Charges from +2 to −4 were calculated, in a supercell of 48 atoms whose images lie 9.7 Å apart. There, at one mean-value k-point, away from Γ, VASP relaxed 53 defect structures with PBEsol, and then, with r²SCAN, the best at each charge that the defect held. A relaxation stops, often at its first step in the second functional, once it is predicted to gain under 4 meV more in the first or 8 meV in the second (16 after its first step), and that gain is counted. One that runs out of steps may have up to 50 meV left. The size correction (after Kumagai and Oba) uses a static permittivity of 10.2. Of the structures in PBEsol, 28 began from random distortions, at charges of +2, +1, 0, −1 and −2. Where PBEsol left other forms near the best there, the lowest few were relaxed in r²SCAN too. That stage found no clearly lower state that is counted.", "An electron that might trap itself beside it wasn't sought.", "Only the nearest neighbours are listed, so longer bonds may be left out.", "Every value leaves out spin–orbit coupling, which in r²SCAN narrows the host's gap by 0.04 eV (2%).", "The host was relaxed with its symmetry kept. On a coarser k-mesh that both codes took, VASP's gap with the supercell's PAW files differs from our DFT code's in HSE06 by +0.001 eV (+0.1%), and in DD-RSH-CAM by +0.004 eV (+0.1%).", "DD-RSH-CAM's share of exact exchange comes from the electronic permittivity in r²SCAN, and wasn't made self-consistent. Fitted to the screening in the random-phase approximation on r²SCAN's bands, its inverse range is 1.23 Å⁻¹.", "The search can still miss a lower structure. In 91 settled defects of a random sample, twelve further random starting structures at each charge that they held lowered the least energy at some Fermi level by over 0.1 eV in 11, in r²SCAN's first supercell. The median of those falls was 0.4 eV (17% of the gap), and the largest 1.9 eV. Counting unstable charges too, 27 of 424 states fell by over 0.1 eV. This record's values include no such further random structures.", "To scale any error here, 0.1 eV is 4.2% of this crystal's gap in HSE06. The tests and other runs of ours that the methods' notes cite mostly used earlier builds of the programs."], "on r²SCAN": ["Aligned by the mean electrostatic potential, HSE06's valence-band top lies 0.28 eV below r²SCAN's, and its conduction-band bottom 0.06 eV above r²SCAN's, whose gap is 2.06 eV with the supercell's settings. Unless it is said below, a deep level stays put while those edges move, so its depth changes by that edge's shift.", "With r²SCAN, VASP also relaxed the states that are stable or nearly so in a larger supercell, of 96 atoms whose images lie 13.7 Å apart, and corrected them likewise. That changed their energies by −0.18 eV at +2, −0.10 eV at +1, −0.03 eV at 0, −0.07 eV at −1 and −0.03 eV at −2. The results include those changes, while the structures and the relaxation that follows a capture are the first cell's. Any other charge takes the change of the nearest one that was repeated. Counting from the valence-band top, the first cell alone gave (+2/+1) at 0.23 eV; (+1/0) at 0.84 eV; (0/−1) at 1.37 eV; (−1/−2) at 2.33 eV.", "At a charge of 0, with two unpaired electrons and 68% of the atoms' spin on one Rh, it has 4 P at 2.34 Å, where In had 4 P at 2.52 Å. At a charge of −1, with three unpaired electrons and 71% of the atoms' spin on one Rh, it has 4 P at 2.36 Å, where In had 4 P at 2.52 Å. At a charge of +1, with one unpaired electron and 61% of the atoms' spin on one Rh, it has 4 P at 2.32 Å, where In had 4 P at 2.52 Å. At a charge of +2, it has 4 P at 2.30 Å, where In had 4 P at 2.52 Å. At a charge of −2, with two unpaired electrons and 75% of the atoms' spin on one Rh, it has 4 P at 2.35 Å, where In had 4 P at 2.52 Å.", "These energies put the crystal 12 meV per atom above its competing phases of other formulas, which is within the functional's error, so it is taken as level with them, which narrows the chemical potentials' range or fixes them.", "Of that relaxation, 0.05 eV is the correction for the cell's size, mostly for the ions' polarisation beyond it. The motion and its forces are only those within the cell. By the forces that set off that motion, the phonons' mean energy is 35 meV, and so the Huang–Rhys factor is 5.8. That makes the band 0.20 eV wide at half its height in the cold, and 0.26 eV at 300 K. The two states' parabolas cross 1.5 eV up, which is the classical barrier to capture without light. Any error in HSE06's gap passes into these energies. Stiff modes rule the phonons' mean energy, so the Huang–Rhys factor is a lower bound. This isn't the light of a transition within Rh's own d or f shells, which wasn't calculated. In our tests of an earlier version of this method in GaN, emission peaks were 0.15 to 0.9 eV too low, or 4 to 26% of its gap.", "Where Rh has a partly filled d or f shell, its levels are less sure, since r²SCAN misplaces such a shell. The spin isn't settled, since in the first supercell, with no unpaired electrons the charge of 0 lies only about 0.05 eV higher than with two. That near the conduction-band bottom, and at so high a charge, (−1/−2) may not lie in the gap at all, given the error of the correction for the cell's size.", "With the Fermi level at the valence-band top, the formation energy is 12.95 eV at a charge of −4. By these runs that charge is never stable, and in a larger cell the defect may not keep it.", "At a charge of −3, where it isn't stable, the last carriers may be the band's own, which only so small a cell holds near the defect. The size correction reaches 1.8 eV in the first supercell, so the energy at a charge of −3 is less sure. The level (−1/−2) lies inside r²SCAN's own conduction band, and would leave the gap if it moved with that edge to HSE06's. HSE06 often makes so wide a gap too narrow, by a few tenths of an eV or, in the widest, by over 2 eV, so levels may lie further from one edge or both than is given, and one just inside the true gap may be missed. The edges' error also passes into the formation energies of charged states, and of those with a shallow or localised carrier.", "The chemical potentials rest on energies at 0 K in r²SCAN, by our DFT code, of the elements, the host and any competing phases, each relaxed within its symmetry and searched for lower magnetic states in small cells. Those phases were picked from lists of known and predicted crystals by earlier calculations and learned potentials' estimates, so one may have been missed. Unmeasured cells that seem to be only the host with a little of the guest weren't counted."], "on HSE06": ["Our DFT code then relaxed the perfect cell and ten of the defect's structures in HSE06, on the same lattice. The perfect cell's atoms moved by up to 0.01 Å, which gained 0.00 eV, and the defect's structures were given the same moves beforehand. The valence-band top and the gap of 2.40 eV are HSE06's by our DFT code for the crystal's own cell, whose atoms were relaxed likewise, but on a k-mesh and with its symmetry kept. That hardly changed the gap.", "At each structure's end our DFT code searched for a lower electronic state, with the net spin free. The atoms were held in that search, so it can miss a state that is lower only once they have moved. For the states that count it found none more than 0.03 eV lower.", "With r²SCAN, VASP also relaxed the states that are stable or nearly so in a larger supercell, of 96 atoms whose images lie 13.7 Å apart, and corrected them likewise. That changed their energies by −0.18 eV at +2, −0.10 eV at +1, −0.03 eV at 0, −0.07 eV at −1 and −0.03 eV at −2. HSE06 wasn't run in that cell, and its energies at those charges are given the same changes. Any other charge takes the change of the nearest one that was repeated.", "As the Fermi level rises through the gap, the defect's charge goes from +2 to +1, then 0, then −1, then −2. (+2/+1) lies 0.16 eV above the valence-band top and 2.24 eV below the conduction-band bottom. (+1/0) lies 0.78 eV above the valence-band top and 1.63 eV below the conduction-band bottom. (0/−1) lies 1.18 eV above the valence-band top and 1.22 eV below the conduction-band bottom. (−1/−2) lies 2.31 eV above the valence-band top and 0.09 eV below the conduction-band bottom.", "At a charge of 0, with two unpaired electrons and 47% of the atoms' spin on one Rh, it has 4 P at 2.33 Å, where In had 4 P at 2.52 Å. At a charge of +1, with one unpaired electron and 41% of the atoms' spin on one Rh, it has 4 P at 2.30 Å, where In had 4 P at 2.52 Å. At a charge of −1, with three unpaired electrons and 51% of the atoms' spin on one Rh, it has 4 P at 2.36 Å, where In had 4 P at 2.52 Å. At a charge of +2, it has 4 P at 2.28 Å, where In had 4 P at 2.52 Å. At a charge of −2, with two unpaired electrons and 56% of the atoms' spin on one Rh, it has 4 P at 2.34 to 2.37 Å, where In had 4 P at 2.52 Å.", "The defect's own relaxation in HSE06 gained 0.01 eV at +2, 0.01 eV at +1, 0.00 eV at 0, 0.01 eV at −1, 0.01 eV at −2, 0.01 eV at −3 and 0.01 eV at −4.", "At a charge of 0 the defect can capture an electron from the conduction-band bottom, which frees 1.22 eV. The atoms then move, by 2.0 amu^½ Å in mass-weighted distance, and give 0.26 eV to phonons, so the emission peaks at 0.96 eV. Of that relaxation, 0.06 eV is the correction for the cell's size, mostly for the ions' polarisation beyond it. The motion and its forces are only those within the cell. By the forces that set off that motion, the phonons' mean energy is 37 meV, and so the Huang–Rhys factor is 7.2. That makes the band 0.23 eV wide at half its height in the cold, and 0.30 eV at 300 K. The two states' parabolas cross 0.87 eV up, which is the classical barrier to capture without light. Any error in HSE06's gap passes into these energies. Stiff modes rule the phonons' mean energy, so the Huang–Rhys factor is a lower bound. This isn't the light of a transition within Rh's own d or f shells, which wasn't calculated. This hybrid's light, as it's calculated here, wasn't checked against measurement.", "Where Rh has a partly filled d or f shell, its levels are less sure, since its starting structures and spins come from semilocal functionals, and a hybrid too can misplace such a shell. That near the valence-band top, and at so high a charge, (+2/+1) may not lie in the gap at all, given the error of the correction for the cell's size. That near the conduction-band bottom, and at so high a charge, (−1/−2) may not lie in the gap at all, given the error of the correction for the cell's size.", "HSE06 often makes so wide a gap too narrow, by a few tenths of an eV or, in the widest, by over 2 eV, so levels may lie further from one edge or both than is given, and one just inside the true gap may be missed."], "on DD-RSH-CAM": ["Our DFT code then relaxed the perfect cell and ten of the defect's structures in DD-RSH-CAM, on the same lattice. The perfect cell's atoms hardly moved. The valence-band top and the gap of 2.55 eV are DD-RSH-CAM's by our DFT code for the crystal's own cell, whose atoms were relaxed likewise, but on a k-mesh and with its symmetry kept. That hardly changed the gap. DD-RSH-CAM's share of exact exchange falls from 100% at short range to 13% at long range, which is the inverse of the crystal's electronic permittivity, and is half way between at 0.4 Å.", "At each structure's end our DFT code searched for a lower electronic state, with the net spin free. The atoms were held in that search, so it can miss a state that is lower only once they have moved. For the states that count it found none more than 0.03 eV lower.", "With r²SCAN, VASP also relaxed the states that are stable or nearly so in a larger supercell, of 96 atoms whose images lie 13.7 Å apart, and corrected them likewise. That changed their energies by −0.18 eV at +2, −0.10 eV at +1, −0.03 eV at 0, −0.07 eV at −1 and −0.03 eV at −2. DD-RSH-CAM wasn't run in that cell, and its energies at those charges are given the same changes. Any other charge takes the change of the nearest one that was repeated.", "As the Fermi level rises through the gap, the defect's charge goes from +2 to +1, then 0, then −1, then −2. (+2/+1) lies 0.22 eV above the valence-band top and 2.33 eV below the conduction-band bottom. (+1/0) lies 0.80 eV above the valence-band top and 1.75 eV below the conduction-band bottom. (0/−1) lies 1.13 eV above the valence-band top and 1.42 eV below the conduction-band bottom. (−1/−2) lies 2.46 eV above the valence-band top and 0.09 eV below the conduction-band bottom.", "That puts (+2/+1) 2.09 eV, (+1/0) 1.49 eV, (0/−1) 1.08 eV and (−1/−2) 0.03 eV below HSE06's conduction-band bottom.", "At a charge of 0, with two unpaired electrons and 55% of the atoms' spin on one Rh, it has 4 P at 2.34 Å, where In had 4 P at 2.52 Å. At a charge of +1, with one unpaired electron and 47% of the atoms' spin on one Rh, it has 4 P at 2.30 Å, where In had 4 P at 2.52 Å. At a charge of −1, with three unpaired electrons and 58% of the atoms' spin on one Rh, it has 4 P at 2.38 Å, where In had 4 P at 2.52 Å. At a charge of +2, it has 4 P at 2.28 Å, where In had 4 P at 2.52 Å. At a charge of −2, with two unpaired electrons and 64% of the atoms' spin on one Rh, it has 4 P at 2.35 to 2.38 Å, where In had 4 P at 2.52 Å.", "The defect's own relaxation in DD-RSH-CAM gained 0.02 eV at +2, 0.01 eV at +1, 0.00 eV at 0, 0.01 eV at −1, 0.02 eV at −2, 0.01 eV at −3 and 0.02 eV at −4.", "At a charge of 0 the defect can capture an electron from the conduction-band bottom, which frees 1.42 eV. Of that relaxation, 0.06 eV is the correction for the cell's size, mostly for the ions' polarisation beyond it. The motion and its forces are only those within the cell. By the forces that set off that motion, the phonons' mean energy is 36 meV, and so the Huang–Rhys factor is 8.1. That makes the band 0.24 eV wide at half its height in the cold, and 0.31 eV at 300 K. The two states' parabolas cross 1.1 eV up, which is the classical barrier to capture without light. Any error in DD-RSH-CAM's gap passes into these energies. Stiff modes rule the phonons' mean energy, so the Huang–Rhys factor is a lower bound. This isn't the light of a transition within Rh's own d or f shells, which wasn't calculated. This hybrid's light, as it's calculated here, wasn't checked against measurement.", "Where Rh has a partly filled d or f shell, its levels are less sure, since its starting structures and spins come from semilocal functionals, and a hybrid too can misplace such a shell. That near the valence-band top, and at so high a charge, (+2/+1) may not lie in the gap at all, given the error of the correction for the cell's size. That near the conduction-band bottom, and at so high a charge, (−1/−2) may not lie in the gap at all, given the error of the correction for the cell's size."]}, "run_times": ["HSE06 single point, with a search for lower states, in our DFT code, 2 runs (48 atoms): 131 to 274 s each on 8 vCPUs (Intel Xeon).", "HSE06 relaxation, with a search for lower states, in our DFT code, 11 runs (48 atoms): 119 to 495 s each on 8 vCPUs (AMD EPYC, Intel Xeon).", "HSE06 band edges of the host in our DFT code, 2 runs (8 atoms): 6 to 10 s each on 16 vCPUs (AMD EPYC, Intel Xeon).", "HSE06 relaxation of the host's own cell in our DFT code (8 atoms): 13 s on 8 vCPUs (AMD EPYC).", "DD-RSH-CAM single point, with a search for lower states, in our DFT code, 2 runs (48 atoms): 297 to 439 s each on 8 vCPUs (Intel Xeon).", "DD-RSH-CAM relaxation, with a search for lower states, in our DFT code, 11 runs (48 atoms): 64 to 1,849 s each on 8 vCPUs (AMD EPYC, Intel Xeon).", "DD-RSH-CAM band edges of the host in our DFT code, 2 runs (8 atoms): 11 to 21 s each on 16 vCPUs (Intel Xeon).", "DD-RSH-CAM relaxation of the host's own cell in our DFT code (8 atoms): 36 s on 8 vCPUs (Intel Xeon).", "HSE06 single point of a reference in our DFT code, 2 runs (1 atoms): 16 to 24 s each on 8 vCPUs (AMD EPYC).", "r²SCAN single point, with a search for lower states, in our DFT code, 6 runs (48 atoms): 23 to 104 s each on 8 vCPUs (AMD EPYC, Intel Xeon).", "r²SCAN single point of a reference in our DFT code, 2 runs (1 atoms): 5 to 12 s each on 8 vCPUs (AMD EPYC, Intel Xeon).", "G₀W₀ of the host in our DFT code (8 atoms): 9 s on 16 vCPUs (Intel Xeon).", "G₀W₀ of a doped supercell in our DFT code (48 atoms): 32 s on 16 vCPUs (AMD EPYC)."]}